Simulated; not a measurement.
{"formula": "Li3NbO4", "space_group": "I-43m", "property": "phonon spectrum", "method": {"name": "harmonic phonons by finite displacements in r²SCAN", "program": "The DFT code for the forces and phonopy 4.13 for the interpolation, with our own scripts for the force constants and sums", "known_error": "In our tests of r²SCAN on insulators without moments, the highest optical frequency at Γ, without any longitudinal shift, was typically 1.3% from the measured one (91 crystals) and the entropy at 298 K 1.2% (62), with nine in ten within about 6 and 4%, but one soft polar mode was 30% too low."}, "notes": ["The force constants are from frozen waves at 3 distinct wavevectors, on a superlattice that is at least 14 Å across.", "The LO–TO splitting is from Born charges and ε∞ found by perturbation theory with r²SCAN.", "The optical frequencies at Γ are without the shift of the longitudinal modes.", "The sums over the modes are given whether or not the crystal survives to each temperature, and leave out anharmonicity and thermal expansion.", "An instability between the calculated wavevectors could be missed, as could a weak one to a uniform strain.", "The Debye temperature is that of a Debye spectrum with the same mean frequency, and can lie far from the usual one, which rests on the sound waves.", "The dispersion's lines are in the reciprocal axes of the conventional cell, and run from Γ up to the wave that doubles the primitive cell. A point with * is interpolated, which is least sure for the lowest branches, and can make a real mode imaginary. At ζ = 0 the longitudinal modes have their shift for that direction. Only the lowest and the highest modes are listed, and … stands for the rest.", "The remaining notes are on the crystal's structure and ground state.", "In a wide-gap oxide of Ti, V, Nb, Ta, Mo or W, the gap in r²SCAN is typically 0 to 15% below the measured edge of absorption, by our tests."], "values": {"has_imaginary_modes": false, "highest_frequency_cm-1": 835, "optical_frequencies_at_gamma_cm-1": [123, 123, 123, 145, 145, 186, 186, 186, 189, 189, 189, 222, 258, 258, 258, 263, 263, 263, 264, 264, 264, 269, 286, 286, 286, 292, 292, 292, 292, 302, 302, 311, 311, 311, 311, 311, 311, 318, 318, 318, 320, 320, 324, 324, 324, 337, 337, 337, 355, 355, 363, 363, 363, 366, 376, 379, 379, 379, 397, 397, 413, 413, 413, 432, 432, 432, 438, 438, 438, 454, 454, 473, 487, 487, 487, 516, 516, 522, 569, 569, 569, 674, 674, 674, 735, 735, 735, 752, 752, 774, 774, 774, 827], "highest_longitudinal_frequency_at_gamma_cm-1": 830, "frequencies_at_zone_boundary_cm-1": {"N": [82, 83, 105, 121, 121, 130, 138, 140, 187, 194, 202, 213, 213, 223, 225, 236, 239, 242, 245, 251, 259, 259, 263, 268, 273, 275, 276, 277, 284, 290, 290, 294, 296, 296, 297, 303, 305, 307, 311, 312, 315, 316, 319, 328, 329, 330, 337, 338, 339, 341, 344, 344, 347, 368, 370, 374, 380, 380, 388, 397, 404, 406, 407, 415, 420, 426, 427, 431, 438, 442, 452, 453, 453, 462, 480, 495, 498, 502, 502, 524, 548, 557, 574, 589, 678, 683, 684, 699, 725, 765, 767, 772, 776, 795, 819, 833], "H": [125, 125, 125, 126, 126, 126, 167, 167, 187, 187, 187, 215, 215, 215, 230, 230, 230, 234, 234, 234, 256, 256, 261, 264, 264, 264, 264, 264, 264, 286, 286, 286, 293, 293, 293, 304, 307, 307, 307, 307, 307, 325, 325, 325, 339, 339, 339, 342, 342, 342, 348, 353, 353, 370, 370, 378, 378, 378, 384, 384, 384, 406, 406, 406, 426, 439, 439, 439, 448, 448, 448, 449, 452, 452, 492, 492, 498, 498, 498, 531, 584, 589, 589, 589, 659, 659, 659, 716, 716, 716, 774, 774, 774, 807, 807, 823]}, "dispersion_cm-1": {"(ζ, 0, 0)": {"ζ = 0": [0, 0, 0, 123, 123, 123, 145, 145, 186, 186, 189, 189, 189, 189, 222, 258, 258, 263, 263, 263, 263, 264, 264, 269, 286, 286, 286, 291, 292, 292, 292, "…", 752, 752, 763, 774, 774, 827, 830], "ζ = 1/2*": [87, 87, 112, 122, 122, 130, 136, 145, 185, 185, 194, 206, 213, 213, 227, 238, 238, 241, 245, 245, 257, "…", 767, 776, 776, 788, 824, 829], "ζ = 1": [125, 125, 125, 126, 126, 126, 167, 167, 187, 187, 187, 215, 215, 215, 230, 230, 230, 234, 234, 234, 256, 256, 261, 264, 264, 264, 264, 264, 264, 286, 286, 286, 293, 293, 293, 304, 307, 307, "…", 659, 659, 659, 716, 716, 716, 774, 774, 774, 807, 807, 823]}, "(ζ, ζ, 0)": {"ζ = 0": [0, 0, 0, 123, 123, 123, 145, 145, 186, 186, 189, 189, 189, 189, 222, 258, 258, 263, 263, 263, 263, 264, 264, 269, 286, 286, 286, 291, 292, 292, 292, "…", 752, 752, 763, 774, 774, 827, 830], "ζ = 1/4*": [39, 65, 96, 116, 123, 129, 135, 141, 188, 191, 191, 198, 202, 204, 226, "…", 766, 776, 781, 825, 832], "ζ = 1/2": [82, 83, 105, 121, 121, 130, 138, 140, 187, 194, 202, 213, 213, 223, 225, "…", 772, 776, 795, 819, 833]}, "(ζ, ζ, ζ)": {"ζ = 0": [0, 0, 0, 123, 123, 123, 145, 145, 186, 186, 189, 189, 189, 189, 222, 258, 258, 263, 263, 263, 263, 264, 264, 269, 286, 286, 286, 291, 292, 292, 292, "…", 752, 752, 763, 774, 774, 827, 830], "ζ = 1/2*": [104, 104, 104, 104, 104, 112, 112, 112, 207, 207, 207, 212, 212, 212, 241, 251, 251, 256, 261, 261, 261, 265, 265, 265, 269, 269, 269, 279, 279, 292, 292, 292, 298, 302, "…", 678, 678, 699, 699, 699, 768, 768, 768, 803, 803, 803, 835], "ζ = 1": [125, 125, 125, 126, 126, 126, 167, 167, 187, 187, 187, 215, 215, 215, 230, 230, 230, 234, 234, 234, 256, 256, 261, 264, 264, 264, 264, 264, 264, 286, 286, 286, 293, 293, 293, 304, 307, 307, "…", 659, 659, 659, 716, 716, 716, 774, 774, 774, 807, 807, 823]}}, "density_of_states": {"bin_width_cm-1": 50, "percent_of_modes": [0, 2, 6, 3, 8, 16, 18, 9, 10, 7, 3, 4, 0, 3, 2, 5, 2]}, "mean_frequency_cm-1": 381, "mean_frequency_by_element_cm-1": {"Li": 353, "Nb": 257, "O": 433}, "debye_temperature_of_the_mean_frequency_K": 731, "widest_gap_cm-1": 66, "branch_groups": [{"branches": 8, "range_cm-1": [0, 167], "kinetic_energy_percent": {"Nb": 68, "O": 23}}, {"branches": 76, "range_cm-1": [185, 593], "kinetic_energy_percent": {"O": 47, "Li": 45}}, {"branches": 12, "range_cm-1": [659, 835], "kinetic_energy_percent": {"O": 84, "Nb": 10}}], "zero_point_energy_meV_per_atom": 70.9, "vibrational_free_energy_meV_per_atom": {"50 K": 71, "100 K": 70, "200 K": 64, "298 K": 51, "600 K": -25, "1000 K": -181}, "vibrational_entropy_J_per_K_mol_atoms": {"50 K": 0.5, "100 K": 2.6, "200 K": 9.6, "298 K": 16.2, "600 K": 31.0, "1000 K": 43.1}, "isochoric_heat_capacity_J_per_K_mol_atoms": {"50 K": 1.3, "100 K": 5.8, "200 K": 14.4, "298 K": 18.7, "600 K": 23.0, "1000 K": 24.2}, "isochoric_specific_heat_at_298_K_J_per_g_K": 0.842, "mean_on_site_force_constant_N_per_m": {"Li": 55, "Nb": 582, "O": 212}, "rms_displacement_along_one_axis_at_298_K_Å": {"Li": 0.117, "Nb": 0.064, "O": 0.079}, "rms_displacement_along_one_axis_at_0_K_Å": {"Li": 0.087, "Nb": 0.033, "O": 0.055}}, "structure": {"cell": {"a": 8.397}, "sites": [["Li", "24g", 0.121, 0.121, 0.3938], ["Nb", "8c", 0.3594, 0.3594, 0.3594], ["O", "8c", 0.1134, 0.1134, 0.1134], ["O", "24g", 0.1229, 0.1229, 0.6373]], "relaxed_in": "r²SCAN", "starting_structure": "a measured one from the Crystallography Open Database"}, "ground_state": {"method": "r²SCAN", "program": "dft", "energy_above_hull_meV_per_atom": 0, "magnetic_order": "none"}, "notes_on_the_results": {"notes": ["The zone's boundary is listed only where a wave doubles the cell. The softest mode there has 53% of its kinetic energy on Nb, 27% on O and 20% on Li, and moves the atoms mostly across the wavevector. Li moves furthest."]}, "run_times": {"this_property": ["r²SCAN single point (32 atoms, 32 k-points): 16 s on 4 vCPUs (Intel Xeon).", "r²SCAN single point, 46 runs: from 7 s (32 atoms, 32 k-points) to 50 s (64 atoms, 16 k-points) on 16 vCPUs, summing to 13 min.", "r²SCAN DFPT permittivity and Born charges with their ground state (32 atoms, 32 k-points): 29 s on 16 vCPUs (AMD EPYC).", "phonopy, phonon spectrum and thermal properties from given force constants (32 atoms): 6 s on 4 vCPUs (Intel Xeon).", "phonopy, phonon density of states from given force constants (32 atoms): 2 s on 4 vCPUs (Intel Xeon).", "phonopy, phonon dispersion from given force constants (32 atoms): 2 s on 4 vCPUs (Intel Xeon).", "Together these used 3.6 vCPU-hours."]}}